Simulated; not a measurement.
{"formula": "CuAlP2Se6", "space_group": "R3", "property": "point defect", "of": {"defect": "N on Se's site", "site": ["Se", "9b", 0.0252, 0.6497, 0.9774]}, "method": {"name": "r²SCAN+rVV10 supercell at one k-point, searched from several starting structures in PBEsol, corrected for its size, and set against HSE06's band edges", "program": "VASP 6.6.1, with our DFT code for the band edges and the permittivity, and pydefect 0.10.1 for the correction", "known_error": "Twenty-four acceptors' levels were 0.26 eV from measured ones on average, and mostly too deep; formation energies were 0.5 eV off for Schottky and Frenkel pairs, nearly all in halides, and a like calculation of neutral oxygen vacancies was 0.8 eV off."}, "notes": ["Charges from +1 to −1 were calculated, in a supercell of 50 atoms whose images lie 9.9 Å apart. There, at one mean-value k-point, away from Γ, VASP relaxed twelve defect structures with PBEsol, and then, with r²SCAN+rVV10, the best at each charge that the defect held. A relaxation stops, often at its first step in the second functional, once it is predicted to gain under 4 meV more in the first or 8 meV in the second, and that gain is counted. One that runs out of steps may have up to 50 meV left. The size correction (after Kumagai and Oba) uses a static permittivity of 5.6 to 12.8 by axis. Of two sites it is on the one that is lowest at a charge of −1, by 0.16 eV in PBEsol. Its other charges were started only there, and on another site its levels may differ.", "Only the nearest neighbours are listed, so longer bonds may be left out.", "The remaining notes are on the crystal's structure and ground state.", "r²SCAN+rVV10 puts Cu's and Ag's filled d levels too high, so such a compound's gap is typically 0.6 to 1.1 eV too narrow, and can close."], "caution": "Some of these results are doubtful; see the notes after them.", "structure": {"cell": {"a": 6.299, "c": 20.07}, "sites": [["Cu", "3a", 0, 0, 0], ["Al", "3a", 0, 0, 0.4033], ["P", "3a", 0, 0, 0.6747], ["P", "3a", 0, 0, 0.7848], ["Se", "9b", 0.0105, 0.3477, 0.1454], ["Se", "9b", 0.0252, 0.6497, 0.9774]], "relaxed_in": "r²SCAN+rVV10", "starting_structure": "a calculated one from the Materials Project"}, "values": {"stable_charges": null, "transition_levels": null, "formation_energy_with_fermi_level_at_valence_band_top_eV": null, "formation_energy_with_fermi_level_in_mid_gap_eV": null}, "ground_state": {"method": "r²SCAN+rVV10", "program": "our DFT code", "energy_above_hull_meV_per_atom": 0, "magnetic_order": "none"}, "notes_on_the_results": {"notes": ["The band edges are HSE06's, by our DFT code, 2.3 eV apart. Aligned by the mean electrostatic potential, HSE06's valence-band top lies 0.41 eV below r²SCAN+rVV10's, and its conduction-band bottom 0.21 eV above r²SCAN+rVV10's, whose gap is 1.65 eV with the supercell's settings. Unless it is said below, a deep level stays put while those edges move, so its depth changes by that edge's shift.", "The defect's levels aren't settled, since at a charge of +1 the whole cell rearranged. Started from the same rearrangement, the perfect supercell gains nothing that matters in PBEsol, so the rearrangement is the defect's own, and reaches too far for this cell.", "The study goes on without counting those runs of the defect, so none of the numbers below is settled. As the Fermi level rises through the gap, the defect's charge goes from 0 to −1. (0/−1) lies 0.50 eV above the valence-band top and 1.76 eV below the conduction-band bottom. At a charge of 0 the hole has a wide orbital made of the band's own states, so that hole's energy is counted from the valence-band top, and moves with it from r²SCAN to HSE06. But one of the defect's orbitals is on the border between those that move with their band edge and those that don't, which leaves its donor level (between 1.87 and 2.26 eV below the conduction-band bottom) unsettled.", "At a charge of −1, it has 1 P at 1.59 Å, 1 Al at 1.94 Å and 1 Cu at 1.96 Å, where Se had 1 P at 2.22 Å, 1 Cu at 2.33 Å and 1 Al at 2.65 Å, and lies 0.6 Å off the site. At a charge of 0, with one unpaired electron and 38% of the atoms' spin on one Cu, it has 1 P at 1.60 Å, 1 Al at 1.92 Å and 1 Cu at 1.95 Å, where Se had 1 P at 2.22 Å, 1 Cu at 2.33 Å and 1 Al at 2.65 Å, and lies 0.6 Å off the site, and one Cu atom has moved 1.1 Å off its site.", "Formation energy, not settled: 1.61 eV with the Fermi level in mid-gap (2.24 eV at the valence-band top and 0.48 eV at the conduction-band bottom), under the conditions of growth that favour the defect most, with chemical potentials, counted from the elements at 0 K, of −1.03 eV for N and −0.13 eV for Se, in equilibrium with N₂ gas at 1000 K and 1 bar, solid AlN from the Materials Project and solid CuP₂Se from OQMD.", "At a charge of 0 the defect can capture an electron from the conduction-band bottom, which frees 1.76 eV. Its luminescence isn't settled, since its levels aren't, so these numbers are only for information. The atoms then move, by 9.6 amu^½ Å in mass-weighted distance, and give 0.15 eV to phonons, so the emission peaks at 1.61 eV. By the forces that set off that motion, the phonons' mean energy is 28 meV, and so the Huang–Rhys factor is 5.4. That makes the band 0.15 eV wide at half its height in the cold, and 0.22 eV at 300 K. The two states' parabolas cross 4.3 eV up, which is the classical barrier to capture without light. Any error in HSE06's gap passes into these energies.", "At a charge of +1 at least one starting structure didn't settle, or rearranged the whole cell, and is left out.", "These further numbers aren't settled. Another state at a charge of +1 isn't counted, since the whole cell rearranged. If it is counted, then by r²SCAN+rVV10's own states, at +1, 0 and −1, (+1/0) lies 0.14 eV above the valence-band top. A carrier in a wide orbital is counted from its band edge there, and moves with it from r²SCAN to HSE06. The energy of so spread a hole depends on the cell. At its one k-point, the perfect crystal's highest filled level lies 0.08 eV below the valence-band top.", "The remaining notes are on the crystal's structure and ground state.", "The crystal's relaxation moved far from the starting structure."]}, "run_times": {"this_property": ["Our DFT code, r²SCAN single point, 2 runs (10 atoms): 11 s (50 k-points) and 23 s (196 k-points) on 4 vCPUs (AMD EPYC).", "Our DFT code, r²SCAN single point with band energies, 4 runs (10 atoms): from 14 s (50 k-points, bands at 25 k-points) to 20 s (50 k-points, bands at 64 k-points) on 4 vCPUs (AMD EPYC), summing to 66 s.", "Our DFT code, HSE06 single point with band energies (10 atoms, 50 k-points, bands at 3 k-points): 74 s on 16 vCPUs (Intel Xeon).", "Our DFT code, r²SCAN DFPT Γ-point phonons, permittivity and Born charges with their ground state (10 atoms, 81 k-points, further k-points of its own for the field's response): 62 s on 16 vCPUs (AMD EPYC).", "pydefect, finite-size charge corrections, 14 runs: 1 to 3 s each on 4 vCPUs, summing to 32 s.", "Its runs, timed or not, include those on the perfect crystal, and any on an element, but not those behind its hull of competing phases."]}}